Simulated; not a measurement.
{"formula": "ErAuSn", "space_group": "F-43m", "property": "band gap under pressure", "method": {"name": "r²SCAN, from cells of slightly less and more volume with the shape and atoms relaxed, at 0 K", "program": "our DFT code", "known_error": "In our tests of r²SCAN on nine mostly stiff crystals without moments, the gap's dE/d ln V was on average 1.0 eV from the measured one and its dE/dP 7 meV per GPa, though a soft crystal's error per GPa can be many times that; none of those tests used our PAW files with 4f in the core."}, "notes": ["With 4f held in the core, the band edges are those of the other electrons, and the real crystal may have a 4f level between them.", "The remaining notes are on the crystal's structure and ground state.", "Er is calculated as trivalent, with its 4f electrons held in the core, so their moment and levels are left out. Its PAW file is pslibrary's, regenerated with an added f projector that was set by agreement with VASP.", "In an intermetallic compound, boride, carbide or silicide of a transition metal, the gap in r²SCAN can be too wide as well as too narrow.", "With spin–orbit coupling a gap in r²SCAN is usually too narrow, so it needn't be nearer the real one than the gap without.", "The ground state's values with spin–orbit coupling are our DFT code's without it, plus the changes that VASP finds in r²SCAN, since our DFT code can't add it with our PAW files that hold 4f electrons in the core."], "caution": "Some of these results are doubtful; see the notes after them.", "structure": {"cell": {"a": 6.639}, "sites": [["Er", "4a", 0, 0, 0], ["Au", "4c", 0.25, 0.25, 0.25], ["Sn", "4b", 0.5, 0.5, 0.5]], "relaxed_in": "r²SCAN", "starting_structure": "a measured one from the Crystallography Open Database"}, "values": {"gap_slope_with_pressure_meV_per_GPa": 8.0, "gap_slope_with_log_volume_eV": -0.75, "least_direct_gap_slope_with_log_volume_eV": -8.32, "hydrostatic_bulk_modulus_GPa": 93.8}, "ground_state": {"method": "r²SCAN", "program": "our DFT code", "energy_above_hull_meV_per_atom": 0, "band_gap_eV": 0.12, "band_gap_with_spin_orbit_eV": 0.0, "magnetic_order_without_4f_moments": "none"}, "notes_on_the_results": {"notes": ["With 1% less and more volume (steps of 0.01 in ln V), and the shape and atoms relaxed, the pressure changes by +0.96 and −0.92 GPa, which is a bulk modulus of 93.8 GPa.", "The r²SCAN gap changes by +8 meV when squeezed and by −7 meV when stretched, so dE/d ln V is −0.75 eV and dE/dP is 8.0 meV per GPa.", "The least direct gap changes by +84 meV when squeezed and by −83 meV when stretched, so its dE/d ln V is −8.32 eV and its dE/dP is 88.6 meV per GPa.", "A slope of under 1 eV in the volume is within the method's error, so even its sign is unsure.", "Spin–orbit coupling closes the gap in r²SCAN, so these values, which leave it out, may be far off."]}, "run_times": {"this_property": ["Our DFT code, r²SCAN relaxation in a fixed cell, 3 runs (3 atoms, 8×8×8 k-mesh, 1 step): 7 to 8 s each on 4 vCPUs (AMD EPYC), summing to 23 s.", "Our DFT code, r²SCAN single point with band energies, 2 runs (3 atoms, 7×7×7 k-mesh, bands at 72 k-points): 8 s each on 4 vCPUs (AMD EPYC).", "Together these used 2.6 vCPU-minutes."]}}